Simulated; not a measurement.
{"material": "amorphous Al₀.₈Y₀.₂O₁.₂₉N₀.₁₄ on AlGaAs₂", "family": "amorphous insulators on silicon, germanium and other cubic channels", "design": {"channel": "AlGaAs2", "host": "Al", "guest": "Y", "share": 0.2, "nitrogen": 0.1}, "what": "one periodic stack of amorphous Al₀.₈Y₀.₂O₁.₂₉N₀.₁₄ and AlGaAs₂(001), with two interfaces", "formula": "Al72Ga24Y12As40N10O87", "method": "A stack is periodic, with two abrupt interfaces on AlGaAs₂(001), and has no native oxide, interlayer, hydrogen or fixed charge. Both of the channel's faces end in Al and Ga. The insulator has just enough extra anions to take the electrons of the faces' cut bonds. The channel is an unstrained, ordered cell of eight atoms, and not a random alloy. The insulator was melted and quenched between the faces by the learned potential PET-MAD, with every mass set to 25 u, under restraints that keep the channel whole, its back bonds free of anions, the anions apart and the film unpolarised. Then r²SCAN relaxed it for up to about eight steps at one k-point, with the channel's inner planes held, and lined up the two sides by the potentials at their atoms. The insulator's edges are medians over 6 cells of the glass alone, which PET-MAD quenched and r²SCAN relaxed. They are from PBE0 with 1/ε∞ of exact exchange, in one snapshot of PET-MAD's zero-point and 300 K vibrations. The channel's edges are HSE06's at r²SCAN's lattice, with the valence edge raised as spin–orbit coupling raises r²SCAN's. The code is our DFT code, but for the channel's lattice and spin–orbit shift and the glass's ε∞, which are VASP's.", "check_against_measurements": {"summary": "This method failed its check, against internal photoemission from one group on 12 channels and photoemission from seven groups on silicon. Between channels, a change in the insulator's conduction edge over the channel's valence edge was 0.68 eV off (root mean square), where 0.5 was allowed and predicting no change gives 0.70. A change of insulator was 0.69 eV off for electrons, against 0.64, and 0.87 for holes, against 0.92. Without silica, both were about twice as far off as predicting no change. Against internal photoemission, the conduction edges of insulators other than silica lay 0.5 eV too low on silicon, on average, and 0.5 eV too high on germanium. Barriers for holes were 0.7 eV too high on average, and Al₂O₃'s and HfO₂'s on silicon 0.9 to 2.3 eV too high. Nine of the alloy channels weren't compared, SiGe among them. The channel's gap, which the barrier for electrons subtracts, is unchecked, as are the density, the permittivity and the bonds.", "properties": {}}, "caveats": ["The potential feels no long-range field, and it sets where the ions near the interface end up, and so the interface's dipole. Melting eight pairs again in r²SCAN moved their mean barriers by up to 0.7 eV, and the standard errors leave that out.", "A stack has a gap if r²SCAN gives it over 0.3 eV at its one k-point. The others are averaged in, and the mean is unsound if they are the majority.", "By our own rule, a cell is partly crystallised if its cations' strongest Bragg peak is over half a perfect crystal's. Glassy ones have 0.15 to 0.4 of it, and some lie between.", "The hybrid's gaps of these glasses can miss those of real films by about 2 eV either way. Silica's is 9.9 eV against a measured 8.9 (Afanas'ev and Stesmans, 2000)."], "this_stack": {"electron_barrier_ev": 1.127, "hole_barrier_ev": 3.231, "r2scan_gap_at_one_k_point_ev": 1.768}, "mean_of_all_stacks": {"electron_barrier_ev": 1.292, "hole_barrier_ev": 3.066, "percent_with_a_gap": 100.0}, "partly_crystallised": false, "strongest_bragg_peak_of_the_cations": 0.153, "mean_atom_of_the_channel_faces": {"bonds_to_insulator_anions": 1.875, "bonds_to_insulator_cations": 0.188, "bonds_along_the_face": 0.0, "share_with_under_four_bonds": 0.25}, "largest_force_left_ev_angstrom": 0.062, "quench_ps": 13.8, "structure_from_learned_potential": {"lattice_angstrom": [[11.347, 0.0, 0.0], [0.0, 11.347, 0.0], [0.0, 0.0, 31.567]], "sites_fractional": [["Al", 0.0438, 0.0422, 0.4353], ["Ga", 0.2116, 0.2493, 0.4548], ["Al", 0.0419, 0.5769, 0.4478], ["Ga", 0.2621, 0.7758, 0.4412], ["Al", 0.4518, 0.0132, 0.465], ["Ga", 0.7691, 0.2508, 0.445], ["Al", 0.529, 0.5219, 0.4579], ["Ga", 0.7152, 0.7498, 0.4573], ["As", 0.1215, 0.3973, 0.4062], ["As", 0.3737, 0.1451, 0.4079], ["As", 0.1275, 0.8827, 0.3967], ["As", 0.3874, 0.6279, 0.4072], ["As", 0.635, 0.383, 0.4083], ["As", 0.8793, 0.1258, 0.3991], ["As", 0.6063, 0.8897, 0.4116], ["As", 0.8727, 0.6517, 0.4084], ["Al", 0.009, 0.264, 0.3584], ["Ga", 0.2643, 0.0154, 0.3586], ["Al", 0.9967, 0.7521, 0.3579], ["Ga", 0.2581, 0.5044, 0.3608], ["Al", 0.5048, 0.2548, 0.3615], ["Ga", 0.7391, 0.99, 0.3607], ["Al", 0.5057, 0.7564, 0.3615], ["Ga", 0.7612, 0.5082, 0.3621], ["As", 0.1246, 0.125, 0.3145], ["As", 0.3754, 0.375, 0.3145], ["As", 0.1246, 0.625, 0.3145], ["As", 0.3754, 0.875, 0.3145], ["As", 0.6246, 0.125, 0.3145], ["As", 0.8754, 0.375, 0.3145], ["As", 0.6246, 0.625, 0.3145], ["As", 0.8754, 0.875, 0.3145], ["Al", 0.0, 0.0, 0.2696], ["Ga", 0.25, 0.25, 0.2696], ["Al", 0.0, 0.5, 0.2696], ["Ga", 0.25, 0.75, 0.2696], ["Al", 0.5, 0.0, 0.2696], ["Ga", 0.75, 0.25, 0.2696], ["Al", 0.5, 0.5, 0.2696], ["Ga", 0.75, 0.75, 0.2696], ["As", 0.1246, 0.375, 0.2247], ["As", 0.3754, 0.125, 0.2247], ["As", 0.1246, 0.875, 0.2247], ["As", 0.3754, 0.625, 0.2247], ["As", 0.6246, 0.375, 0.2247], ["As", 0.8754, 0.125, 0.2247], ["As", 0.6246, 0.875, 0.2247], ["As", 0.8754, 0.625, 0.2247], ["Al", 0.0, 0.25, 0.1797], ["Ga", 0.25, 0.0, 0.1797], ["Al", 0.0, 0.75, 0.1797], ["Ga", 0.25, 0.5, 0.1797], ["Al", 0.5, 0.25, 0.1797], ["Ga", 0.75, 0.0, 0.1797], ["Al", 0.5, 0.75, 0.1797], ["Ga", 0.75, 0.5, 0.1797], ["As", 0.1246, 0.125, 0.1348], ["As", 0.3754, 0.375, 0.1348], ["As", 0.1246, 0.625, 0.1348], ["As", 0.3754, 0.875, 0.1348], ["As", 0.6246, 0.125, 0.1348], ["As", 0.8754, 0.375, 0.1348], ["As", 0.6246, 0.625, 0.1348], ["As", 0.8754, 0.875, 0.1348], ["Al", 0.9937, 0.0057, 0.0878], ["Ga", 0.2432, 0.2569, 0.0897], ["Al", 0.0019, 0.4986, 0.0877], ["Ga", 0.2491, 0.7479, 0.0926], ["Al", 0.5082, 0.9975, 0.0899], ["Ga", 0.7541, 0.2431, 0.0886], ["Al", 0.5017, 0.4984, 0.0887], ["Ga", 0.753, 0.7489, 0.0873], ["As", 0.1163, 0.3639, 0.0411], ["As", 0.3824, 0.1323, 0.047], ["As", 0.128, 0.8713, 0.0457], ["As", 0.3647, 0.6218, 0.0472], ["As", 0.6318, 0.377, 0.0418], ["As", 0.8604, 0.1131, 0.0409], ["As", 0.6311, 0.8802, 0.0418], ["As", 0.8846, 0.6319, 0.0411], ["Al", 0.9752, 0.2352, 0.9925], ["Ga", 0.2951, 0.9638, 0.0146], ["Al", 0.0259, 0.7493, 0.9923], ["Ga", 0.2224, 0.52, 0.0014], ["Al", 0.5148, 0.2399, 0.9996], ["Ga", 0.709, 0.0074, 0.9784], ["Al", 0.4874, 0.755, 0.0074], ["Ga", 0.8126, 0.4517, 0.0063], ["O", 0.8492, 0.8331, 0.6963], ["Y", 0.0298, 0.9263, 0.5952], ["O", 0.0684, 0.783, 0.8717], ["Al", 0.5925, 0.3879, 0.7555], ["Y", 0.2238, 0.8538, 0.7832], ["O", 0.1652, 0.3884, 0.6993], ["O", 0.0017, 0.7729, 0.5462], ["Al", 0.3758, 0.3962, 0.9203], ["Al", 0.2788, 0.5941, 0.5808], ["O", 0.8082, 0.2074, 0.4993], ["O", 0.4912, 0.0962, 0.8317], ["Al", 0.6792, 0.0762, 0.7201], ["Al", 0.9636, 0.0093, 0.9379], ["O", 0.5521, 0.3237, 0.8044], ["Al", 0.7909, 0.901, 0.6477], ["O", 0.9953, 0.2488, 0.6501], ["O", 0.5713, 0.0376, 0.5014], ["O", 0.8673, 0.2423, 0.8135], ["O", 0.5373, 0.2513, 0.7302], ["O", 0.2192, 0.3482, 0.5089], ["O", 0.9946, 0.4937, 0.4889], ["O", 0.5363, 0.6407, 0.8141], ["Al", 0.3673, 0.3737, 0.5281], ["Al", 0.8475, 0.7647, 0.5528], ["Al", 0.4452, 0.2688, 0.6865], ["O", 0.404, 0.7813, 0.7802], ["O", 0.5898, 0.8672, 0.8428], ["Al", 0.0758, 0.6107, 0.6457], ["Al", 0.0909, 0.4337, 0.5243], ["Al", 0.8927, 0.1433, 0.628], ["N", 0.4102, 0.4145, 0.6671], ["Y", 0.0435, 0.4748, 0.9298], ["O", 0.3971, 0.8703, 0.9803], ["N", 0.3653, 0.3637, 0.8616], ["O", 0.7498, 0.0475, 0.8426], ["Al", 0.8769, 0.9557, 0.8446], ["O", 0.7325, 0.4487, 0.6097], ["N", 0.9051, 0.3675, 0.9702], ["O", 0.7706, 0.5864, 0.6784], ["Y", 0.8243, 0.4017, 0.6743], ["O", 0.7761, 0.8227, 0.5072], ["O", 0.085, 0.8508, 0.7278], ["O", 0.3288, 0.8946, 0.8434], ["O", 0.4384, 0.2766, 0.9505], ["O", 0.5461, 0.6626, 0.9712], ["Al", 0.3699, 0.0332, 0.8585], ["O", 0.8066, 0.6324, 0.5785], ["N", 0.9152, 0.1058, 0.572], ["Al", 0.8404, 0.2699, 0.7604], ["O", 0.689, 0.7753, 0.6396], ["Al", 0.2623, 0.1071, 0.732], ["Y", 0.3071, 0.1476, 0.6168], ["O", 0.2062, 0.9801, 0.6275], ["O", 0.4334, 0.2601, 0.5607], ["Al", 0.6789, 0.8333, 0.8885], ["Al", 0.9813, 0.3357, 0.8307], ["O", 0.1437, 0.6869, 0.4734], ["Al", 0.5023, 0.6796, 0.7571], ["Al", 0.7066, 0.6213, 0.6276], ["O", 0.2646, 0.7422, 0.5617], ["Al", 0.6377, 0.1276, 0.6314], ["O", 0.8162, 0.1299, 0.736], ["O", 0.7381, 0.3717, 0.7405], ["O", 0.6235, 0.9047, 0.934], ["Y", 0.7494, 0.0154, 0.5352], ["Al", 0.0686, 0.2698, 0.7004], ["O", 0.6985, 0.4682, 0.8506], ["O", 0.8137, 0.0635, 0.9359], ["O", 0.4345, 0.0351, 0.9103], ["O", 0.503, 0.4874, 0.9058], ["O", 0.5958, 0.1312, 0.9701], ["O", 0.108, 0.0101, 0.7957], ["Al", 0.1417, 0.6668, 0.8505], ["Y", 0.801, 0.2048, 0.8851], ["O", 0.0836, 0.6836, 0.7974], ["O", 0.6263, 0.6265, 0.4746], ["O", 0.9203, 0.604, 0.8999], ["Al", 0.6151, 0.0046, 0.8198], ["O", 0.9204, 0.3717, 0.8804], ["O", 0.4574, 0.4226, 0.4887], ["Al", 0.2549, 0.4249, 0.6561], ["N", 0.6539, 0.0035, 0.6696], ["Y", 0.5296, 0.4016, 0.6052], ["Al", 0.2654, 0.274, 0.8218], ["Al", 0.9931, 0.7515, 0.7001], ["O", 0.1423, 0.5196, 0.8695], ["O", 0.2991, 0.6518, 0.8402], ["N", 0.051, 0.7698, 0.6427], ["Al", 0.5525, 0.3817, 0.8599], ["Al", 0.1071, 0.0955, 0.8411], ["Al", 0.4734, 0.5532, 0.6851], ["O", 0.2275, 0.568, 0.6332], ["O", 0.9149, 0.0084, 0.6533], ["N", 0.9765, 0.4888, 0.6316], ["O", 0.1881, 0.9492, 0.5474], ["Al", 0.9479, 0.7613, 0.9047], ["O", 0.5552, 0.5828, 0.6379], ["O", 0.0384, 0.1319, 0.9581], ["O", 0.1502, 0.5584, 0.5504], ["Al", 0.4266, 0.7633, 0.8375], ["Y", 0.5303, 0.8274, 0.6706], ["Al", 0.9193, 0.2269, 0.5371], ["Al", 0.6694, 0.6194, 0.8389], ["Al", 0.28, 0.494, 0.8419], ["Al", 0.3029, 0.8949, 0.5855], ["O", 0.4471, 0.7593, 0.8983], ["Al", 0.7673, 0.7056, 0.7146], ["O", 0.1021, 0.619, 0.9761], ["O", 0.3781, 0.8259, 0.6298], ["N", 0.9743, 0.3643, 0.5593], ["O", 0.816, 0.6513, 0.8245], ["O", 0.9825, 0.0478, 0.8734], ["O", 0.8311, 0.846, 0.8802], ["Al", 0.8733, 0.4893, 0.5854], ["O", 0.5339, 0.521, 0.7374], ["N", 0.1245, 0.1153, 0.4757], ["Y", 0.0848, 0.5039, 0.7562], ["O", 0.0929, 0.6222, 0.7023], ["O", 0.5963, 0.0568, 0.7664], ["O", 0.6103, 0.2513, 0.8885], ["O", 0.3647, 0.1065, 0.5032], ["N", 0.9711, 0.8506, 0.9526], ["Al", 0.5197, 0.1653, 0.9221], ["O", 0.3832, 0.4874, 0.5685], ["O", 0.6261, 0.1039, 0.5768], ["O", 0.4024, 0.0179, 0.5796], ["O", 0.9585, 0.338, 0.7313], ["O", 0.2326, 0.4231, 0.7948], ["O", 0.8994, 0.672, 0.7435], ["O", 0.762, 0.2193, 0.6438], ["Y", 0.2303, 0.8314, 0.6753], ["O", 0.2944, 0.9572, 0.7279], ["O", 0.1107, 0.1375, 0.7223], ["Al", 0.5331, 0.6354, 0.919], ["Al", 0.1321, 0.7075, 0.5299], ["O", 0.8229, 0.8863, 0.5882], ["Al", 0.9272, 0.7265, 0.7949], ["O", 0.3253, 0.1735, 0.6863], ["O", 0.5142, 0.2191, 0.6398], ["O", 0.1046, 0.2493, 0.8264], ["O", 0.9004, 0.8827, 0.7962], ["Y", 0.9745, 0.9987, 0.7407], ["Al", 0.8627, 0.5157, 0.8554], ["Al", 0.236, 0.019, 0.5017], ["O", 0.2016, 0.3242, 0.6156], ["O", 0.2535, 0.1297, 0.8562], ["O", 0.661, 0.6787, 0.8906], ["O", 0.9555, 0.4732, 0.8092], ["Al", 0.4925, 0.183, 0.783], ["O", 0.2562, 0.4534, 0.9482], ["O", 0.6285, 0.7478, 0.7321], ["Al", 0.4669, 0.8891, 0.9302], ["Al", 0.4854, 0.1093, 0.5441], ["Al", 0.0491, 0.3544, 0.612], ["O", 0.3326, 0.1899, 0.7759], ["O", 0.3254, 0.9065, 0.4718], ["O", 0.4146, 0.6873, 0.7037]]}, "structure_after_r2scan": {"lattice_angstrom": [[11.347, 0.0, 0.0], [0.0, 11.347, 0.0], [0.0, 0.0, 31.567]], "sites_fractional": [["Al", 0.0387, 0.035, 0.4359], ["Ga", 0.2115, 0.2401, 0.4543], ["Al", 0.0391, 0.5656, 0.4472], ["Ga", 0.2595, 0.7672, 0.441], ["Al", 0.4514, 0.0024, 0.4645], ["Ga", 0.7656, 0.2439, 0.4457], ["Al", 0.5252, 0.5127, 0.4574], ["Ga", 0.7115, 0.7404, 0.4572], ["As", 0.1226, 0.3906, 0.4059], ["As", 0.3721, 0.1397, 0.4085], ["As", 0.1255, 0.8773, 0.3972], ["As", 0.3852, 0.6224, 0.4071], ["As", 0.6338, 0.3772, 0.4082], ["As", 0.8771, 0.1222, 0.399], ["As", 0.6054, 0.8838, 0.4116], ["As", 0.8706, 0.6464, 0.4087], ["Al", 0.0068, 0.2611, 0.3586], ["Ga", 0.2611, 0.0122, 0.3589], ["Al", 0.9937, 0.749, 0.3579], ["Ga", 0.2563, 0.502, 0.3603], ["Al", 0.5021, 0.2518, 0.3615], ["Ga", 0.7369, 0.9874, 0.3605], ["Al", 0.503, 0.7529, 0.3614], ["Ga", 0.7596, 0.5053, 0.362], ["As", 0.1246, 0.125, 0.3145], ["As", 0.3754, 0.375, 0.3145], ["As", 0.1246, 0.625, 0.3145], ["As", 0.3754, 0.875, 0.3145], ["As", 0.6246, 0.125, 0.3145], ["As", 0.8754, 0.375, 0.3145], ["As", 0.6246, 0.625, 0.3145], ["As", 0.8754, 0.875, 0.3145], ["Al", 0.0, 0.0, 0.2696], ["Ga", 0.25, 0.25, 0.2696], ["Al", 0.0, 0.5, 0.2696], ["Ga", 0.25, 0.75, 0.2696], ["Al", 0.5, 0.0, 0.2696], ["Ga", 0.75, 0.25, 0.2696], ["Al", 0.5, 0.5, 0.2696], ["Ga", 0.75, 0.75, 0.2696], ["As", 0.1246, 0.375, 0.2247], ["As", 0.3754, 0.125, 0.2247], ["As", 0.1246, 0.875, 0.2247], ["As", 0.3754, 0.625, 0.2247], ["As", 0.6246, 0.375, 0.2247], ["As", 0.8754, 0.125, 0.2247], ["As", 0.6246, 0.875, 0.2247], ["As", 0.8754, 0.625, 0.2247], ["Al", 0.0, 0.25, 0.1797], ["Ga", 0.25, 0.0, 0.1797], ["Al", 0.0, 0.75, 0.1797], ["Ga", 0.25, 0.5, 0.1797], ["Al", 0.5, 0.25, 0.1797], ["Ga", 0.75, 0.0, 0.1797], ["Al", 0.5, 0.75, 0.1797], ["Ga", 0.75, 0.5, 0.1797], ["As", 0.1246, 0.125, 0.1348], ["As", 0.3754, 0.375, 0.1348], ["As", 0.1246, 0.625, 0.1348], ["As", 0.3754, 0.875, 0.1348], ["As", 0.6246, 0.125, 0.1348], ["As", 0.8754, 0.375, 0.1348], ["As", 0.6246, 0.625, 0.1348], ["As", 0.8754, 0.875, 0.1348], ["Al", 0.9937, 0.0049, 0.0877], ["Ga", 0.2447, 0.2545, 0.0902], ["Al", 0.0027, 0.4957, 0.0878], ["Ga", 0.2485, 0.748, 0.0925], ["Al", 0.5084, 0.9956, 0.0897], ["Ga", 0.7527, 0.2428, 0.0884], ["Al", 0.5012, 0.4973, 0.0886], ["Ga", 0.7534, 0.7474, 0.0878], ["As", 0.1145, 0.3563, 0.0417], ["As", 0.379, 0.1264, 0.0472], ["As", 0.1234, 0.8669, 0.0452], ["As", 0.3593, 0.6157, 0.0475], ["As", 0.6276, 0.3728, 0.0411], ["As", 0.8544, 0.1065, 0.0415], ["As", 0.6279, 0.8731, 0.0414], ["As", 0.8821, 0.6276, 0.0415], ["Al", 0.972, 0.2254, 0.9934], ["Ga", 0.2904, 0.9591, 0.0138], ["Al", 0.022, 0.7411, 0.9922], ["Ga", 0.2174, 0.5127, 0.0014], ["Al", 0.5106, 0.2315, 0.9998], ["Ga", 0.7015, 0.9968, 0.9783], ["Al", 0.4823, 0.7462, 0.0076], ["Ga", 0.8097, 0.4474, 0.0066], ["O", 0.8447, 0.8147, 0.6961], ["Y", 0.0262, 0.9103, 0.5949], ["O", 0.0593, 0.7675, 0.871], ["Al", 0.5839, 0.3729, 0.7558], ["Y", 0.2177, 0.8386, 0.7833], ["O", 0.1594, 0.3704, 0.6991], ["O", 0.9974, 0.7595, 0.5451], ["Al", 0.3685, 0.384, 0.9204], ["Al", 0.2729, 0.58, 0.5807], ["O", 0.8041, 0.1936, 0.4994], ["O", 0.4832, 0.0821, 0.8309], ["Al", 0.6783, 0.0461, 0.7201], ["Al", 0.9564, 0.9981, 0.9378], ["O", 0.5458, 0.3098, 0.8053], ["Al", 0.7881, 0.8825, 0.6471], ["O", 0.9907, 0.2321, 0.6498], ["O", 0.5697, 0.0248, 0.5013], ["O", 0.8574, 0.227, 0.8132], ["O", 0.5192, 0.2427, 0.7317], ["O", 0.217, 0.3367, 0.5085], ["O", 0.9911, 0.4813, 0.488], ["O", 0.5316, 0.6276, 0.8139], ["Al", 0.3651, 0.3613, 0.5277], ["Al", 0.8433, 0.7497, 0.5524], ["Al", 0.4363, 0.2536, 0.6863], ["O", 0.3971, 0.7654, 0.7798], ["O", 0.5807, 0.8538, 0.8425], ["Al", 0.0692, 0.5936, 0.6455], ["Al", 0.0868, 0.4204, 0.5234], ["Al", 0.8888, 0.1255, 0.628], ["N", 0.4037, 0.3991, 0.6661], ["Y", 0.0386, 0.4638, 0.9306], ["O", 0.3926, 0.8619, 0.9808], ["N", 0.3578, 0.3482, 0.8621], ["O", 0.742, 0.0314, 0.842], ["Al", 0.8695, 0.94, 0.8443], ["O", 0.7272, 0.4341, 0.6095], ["N", 0.9049, 0.3604, 0.9727], ["O", 0.7662, 0.5673, 0.6787], ["Y", 0.8199, 0.3826, 0.674], ["O", 0.7714, 0.8108, 0.5074], ["O", 0.0805, 0.8311, 0.7282], ["O", 0.323, 0.881, 0.8431], ["O", 0.4322, 0.2658, 0.9511], ["O", 0.5403, 0.6535, 0.9714], ["Al", 0.3626, 0.0199, 0.8583], ["O", 0.8045, 0.6159, 0.5777], ["N", 0.9147, 0.0903, 0.5719], ["Al", 0.8313, 0.2496, 0.7597], ["O", 0.6893, 0.7551, 0.6386], ["Al", 0.2556, 0.0924, 0.732], ["Y", 0.3009, 0.131, 0.6162], ["O", 0.2025, 0.9632, 0.6266], ["O", 0.4325, 0.2474, 0.56], ["Al", 0.6704, 0.8201, 0.8881], ["Al", 0.9718, 0.3191, 0.831], ["O", 0.1412, 0.6748, 0.4727], ["Al", 0.4964, 0.6651, 0.7568], ["Al", 0.7039, 0.601, 0.6274], ["O", 0.2592, 0.7282, 0.5612], ["Al", 0.6328, 0.1109, 0.6318], ["O", 0.8116, 0.107, 0.7363], ["O", 0.7278, 0.3494, 0.7392], ["O", 0.6159, 0.8928, 0.9335], ["Y", 0.7459, 0.0011, 0.5349], ["Al", 0.0622, 0.2526, 0.7003], ["O", 0.6918, 0.4531, 0.8518], ["O", 0.8062, 0.0521, 0.9361], ["O", 0.427, 0.0228, 0.9103], ["O", 0.4957, 0.4752, 0.9058], ["O", 0.5887, 0.1206, 0.9708], ["O", 0.0992, 0.9935, 0.7965], ["Al", 0.1352, 0.6516, 0.8504], ["Y", 0.7908, 0.1896, 0.884], ["O", 0.077, 0.6663, 0.7973], ["O", 0.6211, 0.6185, 0.4746], ["O", 0.9129, 0.59, 0.9008], ["Al", 0.6067, 0.9906, 0.8191], ["O", 0.9125, 0.3553, 0.881], ["O", 0.4542, 0.4127, 0.4883], ["Al", 0.2481, 0.4083, 0.6557], ["N", 0.6506, 0.9821, 0.6685], ["Y", 0.5236, 0.3862, 0.6052], ["Al", 0.2568, 0.2592, 0.8223], ["Al", 0.9879, 0.7327, 0.7003], ["O", 0.1366, 0.5053, 0.8698], ["O", 0.2928, 0.6377, 0.8403], ["N", 0.0476, 0.7538, 0.6432], ["Al", 0.5446, 0.3672, 0.8602], ["Al", 0.0993, 0.0801, 0.8416], ["Al", 0.4659, 0.5371, 0.685], ["O", 0.2207, 0.5513, 0.6329], ["O", 0.911, 0.9908, 0.6531], ["N", 0.9714, 0.4708, 0.631], ["O", 0.1854, 0.9369, 0.5463], ["Al", 0.94, 0.7478, 0.9048], ["O", 0.5506, 0.5685, 0.6385], ["O", 0.031, 0.1198, 0.9589], ["O", 0.1449, 0.5452, 0.5499], ["Al", 0.421, 0.7498, 0.8372], ["Y", 0.5274, 0.8037, 0.6678], ["Al", 0.916, 0.2116, 0.537], ["Al", 0.6631, 0.6038, 0.8395], ["Al", 0.2741, 0.4792, 0.842], ["Al", 0.2988, 0.8798, 0.5844], ["O", 0.4404, 0.7467, 0.8984], ["Al", 0.7619, 0.6878, 0.7144], ["O", 0.0977, 0.611, 0.9762], ["O", 0.3726, 0.8086, 0.6285], ["N", 0.9708, 0.3498, 0.5583], ["O", 0.81, 0.635, 0.8253], ["O", 0.9739, 0.0328, 0.8737], ["O", 0.8227, 0.8322, 0.8804], ["Al", 0.8698, 0.4729, 0.5847], ["O", 0.5265, 0.5067, 0.7374], ["N", 0.1234, 0.1064, 0.4753], ["Y", 0.0769, 0.4863, 0.7567], ["O", 0.0815, 0.6009, 0.7021], ["O", 0.5899, 0.0432, 0.7655], ["O", 0.6014, 0.2363, 0.8887], ["O", 0.3639, 0.0945, 0.503], ["N", 0.9661, 0.8394, 0.9521], ["Al", 0.5111, 0.1527, 0.9229], ["O", 0.3781, 0.4736, 0.5686], ["O", 0.6221, 0.0875, 0.5772], ["O", 0.3993, 0.0027, 0.5792], ["O", 0.9504, 0.3184, 0.7311], ["O", 0.226, 0.407, 0.7952], ["O", 0.892, 0.6553, 0.7441], ["O", 0.7583, 0.2013, 0.6436], ["Y", 0.2262, 0.8169, 0.675], ["O", 0.2861, 0.9426, 0.7281], ["O", 0.1036, 0.1206, 0.7226], ["Al", 0.526, 0.6229, 0.9194], ["Al", 0.1281, 0.6936, 0.5292], ["O", 0.8196, 0.8703, 0.588], ["Al", 0.9209, 0.7094, 0.7953], ["O", 0.3177, 0.1567, 0.6856], ["O", 0.5101, 0.2032, 0.6407], ["O", 0.0955, 0.2334, 0.8264], ["O", 0.8933, 0.8655, 0.7962], ["Y", 0.9713, 0.98, 0.7409], ["Al", 0.856, 0.5001, 0.8564], ["Al", 0.2347, 0.008, 0.5009], ["O", 0.1968, 0.3076, 0.615], ["O", 0.2449, 0.1148, 0.857], ["O", 0.6533, 0.6655, 0.8907], ["O", 0.9477, 0.457, 0.8098], ["Al", 0.4834, 0.1706, 0.7828], ["O", 0.2503, 0.4429, 0.9487], ["O", 0.6227, 0.7318, 0.7311], ["Al", 0.4597, 0.8769, 0.93], ["Al", 0.483, 0.0952, 0.544], ["Al", 0.0444, 0.337, 0.6113], ["O", 0.3228, 0.1731, 0.7766], ["O", 0.3253, 0.8963, 0.4712], ["O", 0.4073, 0.6719, 0.703]]}, "definitions": "The barrier for holes is the channel's valence edge less the insulator's, and that for electrons is the insulator's conduction edge less the channel's. By our own rule, the glass's valence edge passes over one filled level for every 20 anions, which in oxides usually puts it 0.2 to 0.7 eV under the highest, and with nitrogen can put it further. Its conduction edge passes over up to as many empty levels that are spread over fewer than ten atoms.", "run_times": ["r²SCAN and HSE06 on the channel's crystal in our DFT code (8 atoms): 41 s on 16 vCPUs (AMD EPYC).", "melt, quench and vibrations of the glass with PET-MAD, 6 runs (119 atoms): 2,649 to 3,465 s each on 4 vCPUs (AMD EPYC).", "r²SCAN relaxation of the glass in our DFT code, 6 runs (119 atoms): 105 to 296 s each on 16 vCPUs (AMD EPYC, Intel Xeon).", "levels of the glass in our DFT code, once with HSE06 and twice with dielectric-dependent PBE0, 6 runs (119 atoms): 175 to 276 s each on 16 vCPUs (AMD EPYC, Intel Xeon).", "melt and quench of the insulator on the channel with PET-MAD, 10 runs (245 atoms): 1,083 to 1,680 s each on 16 vCPUs (AMD EPYC).", "r²SCAN relaxation of the stack in our DFT code, 10 runs (245 atoms): 152 to 309 s each on 16 vCPUs (AMD EPYC, Intel Xeon)."]}